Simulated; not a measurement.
{"formula": "NaSn", "space_group": "I4_1/acd", "property": "band gap under pressure", "method": {"name": "r²SCAN, from cells of slightly less and more volume with the shape and atoms relaxed, at 0 K", "program": "dft", "known_error": "In our tests of r²SCAN on nine mostly stiff crystals without moments, the gap's dE/d ln V was on average 1.0 eV from the measured one and its dE/dP 7 meV per GPa, though a soft crystal's error per GPa can be many times that."}, "notes": ["The slopes leave out spin–orbit coupling, which can change them.", "The remaining notes are on the crystal's structure and ground state.", "A real form can lie above another if it is made at high pressure or temperature. DFT can also misrank two forms, as r²SCAN puts rutile above anatase, and hcp Co above bcc."], "caution": "Some of these results are doubtful; see the notes after them.", "values": {"gap_slope_with_pressure_meV_per_GPa": -48.4, "gap_slope_with_log_volume_eV": 0.93, "least_direct_gap_slope_with_log_volume_eV": 1.17, "hydrostatic_bulk_modulus_GPa": 19.3}, "structure": {"origin_choice": 2, "cell": {"a": 10.44, "c": 17.43}, "sites": [["Na", "16e", 0.1252, 0, 0.25], ["Na", "16f", 0.128, 0.378, 0.125], ["Sn", "32g", 0.07, 0.1253, 0.4357]], "relaxed_in": "r²SCAN", "starting_structure": "a measured one from the Crystallography Open Database"}, "ground_state": {"method": "r²SCAN", "program": "dft", "energy_above_hull_meV_per_atom": 8, "band_gap_eV": 0.69, "band_gap_with_spin_orbit_eV": 0.69, "magnetic_order": "none"}, "notes_on_the_results": {"notes": ["With 2% less and more volume (steps of 0.02 in ln V), and the shape and atoms relaxed, the pressure changes by +0.41 and −0.37 GPa, which is a bulk modulus of 19.3 GPa. Each 1% of volume changes a by 0.35% and c by 0.30%.", "The r²SCAN gap changes by −20 meV when squeezed and by +18 meV when stretched, so dE/d ln V is 0.93 eV and dE/dP is −48.4 meV per GPa.", "The least direct gap changes by −25 meV when squeezed and by +22 meV when stretched, so its dE/d ln V is 1.17 eV and its dE/dP is −60.6 meV per GPa.", "A slope of under 1 eV in the volume is within the method's error, so even its sign is unsure.", "The remaining notes are on the crystal's structure and ground state.", "The crystal lies 8 meV per atom above another structure of this formula, one from our own calculations in space group I4_1/a.", "At its size, the gap in r²SCAN is typically 20 to 40% too narrow, by our tests, and can be under half the real one."]}, "run_times": {"this_property": ["r²SCAN relaxation in a fixed cell, 5 runs (32 atoms, 75 k-points): from 24 s to 40 s (both of those: 3 steps) on 16 vCPUs (AMD EPYC), summing to 2.6 min.", "r²SCAN single point with band energies, 3 runs (32 atoms, 3×3×3 k-mesh, bands at 28 k-points): 22 to 24 s each on 16 vCPUs (AMD EPYC), summing to 68 s.", "Together these used 59 vCPU-minutes."]}}